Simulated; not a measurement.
{"formula": "Cr3Ga", "space_group": "Pm-3n", "property": "orbital make-up of the electronic states", "method": {"name": "r²SCAN, with Löwdin's projections of the states", "program": "our DFT code", "known_error": "In our tests on 61 crystals, our DFT code and VASP agreed within 0.05 eV on a centre and 1 point on a share nine times in ten, but another choice of orbitals often changes a share by 10 to 60% of itself, and typically moves a centre by 0.1 eV, or by 0.3 for an early metal's d and 0.7 for a metal's p."}, "notes": ["Our DFT code projects the states on free atoms' orbitals, made orthogonal by Löwdin's method, and our own script averages over energy, so counts and shares are approximate.", "A shell's centre is the mean energy of the middle 80% of its filled states, over all its element's atoms, and its marks are the means around their 10% and 90% points. Its count includes its share of the bonds, so a formally empty shell has one too.", "Energies are from the Fermi level, and states are counted down to −17 eV. A shell may have gaps between its marks, so its centre is a mean and needn't be a level. Weight in a distant band can pull a mark far out, and the centre too.", "Densities of states are of both spins, and are converged to about 5%, except beside narrow peaks and in dips. Those at the Fermi level are averaged over about 0.1 eV, so beside a steep edge they take in its tail.", "The rest of the states lies in shells that aren't named, such as most elements' outer s, or in no orbital, as between the atoms. Most metals' empty p shells aren't projected on, so their neighbours' counts and shares take in part of that weight.", "The remaining notes are on the crystal's structure and ground state.", "r²SCAN puts the magnetic metals Cr, Fe and Co too low in energy beside many of their compounds, so one that has been made can seem unstable, most of all where that element is among its competing phases.", "r²SCAN can give a metal moments that are too large, or that the real one lacks, and can choose the wrong order.", "r²SCAN's large moments on Cr made several metals' volumes over 5% too large in our tests."], "caution": "The crystal's structure or ground state is in some doubt; see the notes after the results.", "structure": {"cell": {"a": 4.859}, "sites": [["Cr", "6c", 0.25, 0, 0.5], ["Ga", "2a", 0, 0, 0]], "relaxed_in": "r²SCAN", "starting_structure": "a measured one from the Crystallography Open Database"}, "values": {"filled_shells": {"Cr 3d": {"electrons_per_atom": 5.0, "centre_eV": -2.52, "lower_mark_eV": -4.1, "upper_mark_eV": -1.1}, "Ga 4s": {"electrons_per_atom": 1.2, "centre_eV": -7.63, "lower_mark_eV": -9.0, "upper_mark_eV": -3.3}, "Ga 4p": {"electrons_per_atom": 2.7, "centre_eV": -3.45, "lower_mark_eV": -5.6, "upper_mark_eV": -1.1}}, "states_at_the_fermi_level_per_eV_per_atom": 0.41, "mean_states_per_eV_per_atom_in_ranges_from_the_fermi_level": {"−1.5 to 0 eV": 0.53, "−0.3 to 0 eV": 0.28, "0 to 0.3 eV": 0.58, "0 to 1.5 eV": 0.85}, "shares_at_the_fermi_level_percent": {"Cr 3d": 69, "Ga 4p": 16, "Ga 4s": 2, "the rest": 12}, "states_at_the_fermi_level_per_eV_per_atom_of_its_element": {"Cr 3d": 0.38, "Ga 4s": 0.038, "Ga 4p": 0.27}}, "ground_state": {"method": "r²SCAN", "program": "our DFT code", "energy_above_hull_meV_per_atom": 66, "magnetic_order": "antiferromagnetic"}, "notes_on_the_results": {"notes": ["Within 1.5 eV of the Fermi level the density of states, per eV and atom and averaged over about 0.1 eV, is highest (1.42) at +1.40 eV. Within 1.5 eV of the Fermi level it is lowest (0.25) at −0.25 eV.", "The remaining notes are on the crystal's structure and ground state.", "Its volume ends 14% larger than in the measured structure from which it began, which is beyond the usual error.", "In its magnetic order, a distortion strains the crystal by up to 0.2% and shifts atoms by up to 0.09 Å, which is averaged out in the structure that is given."]}, "run_times": {"this_property": ["Our DFT code, r²SCAN single point with density of states (8 atoms, 7×7×7 k-mesh, 14×14×14 k-mesh for the density of states, spin-polarised): 44 s on 16 vCPUs (AMD EPYC)."]}}